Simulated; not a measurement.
{"property": "XPS core-level shifts at a defect", "host": "wurtzite AlN", "formula": "AlN", "space_group": "P6_3mc", "defect": "Be on a site of Al", "symbol": "Be_Al(-1)", "charge": -1, "series": ["Core-level shifts of the host's atoms around a guest on a site of Al in wurtzite AlN"], "method": "Every value is calculated by DFT, and not measured, in the plane-wave PAW program VASP 6.6.1. The cell has 160 sites, on a lattice from r²SCAN in our DFT code, with one mean-value k-point, a cutoff of 410 eV and the PAW files Al_GW, Be_GW and N. The start is the lowest state of this charge in an earlier search of many sites, shapes and spins, in r²SCAN and HSE06. Its relaxation is in the meta-GGA r²SCAN, as a closed shell. That state's bonds, charges and core levels are used to choose at most three atoms, within 5.5 Å of the defect. On that structure, r²SCAN, the screened hybrid HSE06 and the GGA PBEsol give each one's binding energy as the difference of two total energies (ΔSCF), without and with a whole core hole. Its electron leaves the cell, the valence electrons relax, and the atoms and the other core electrons are held. The hole has no spin, and there is no spin–orbit coupling. Such an energy holds a constant of the PAW file, so only its shift is given, from a reference in the same supercell. Our own code aligns each cell with the perfect one by its far atoms' core levels, and takes out the potential of a charged defect's images, as Kumagai and Oba's point charges (Phys. Rev. B 89, 195205) in the crystal's calculated static permittivity. Bader charges are from critic2, with the smooth valence density summed in the whole density's basins, so they can differ from all-electron ones. The warm-ups start from neutral atoms' density, which in a charged cell draws a harmless warning from VASP's mixer (BRMIX).", "definitions": "A positive shift is to a higher binding energy. It's that between two peaks of one sample, with one Fermi level, in the limit of few defects. A defect that moves the Fermi level also moves all the peaks together, which isn't counted. A charged defect's own potential is counted, with no screening by free carriers or by a nearby defect of the other sign. The initial-state part is from the Kohn–Sham core level in the ground state, and the screening part is the rest, which is negative where the electrons screen the hole better than at the reference. The final state is the one that an SCF with a closed shell reached, and there are no satellites, widths or intensities. Few atoms lie beside a dilute defect, so a shift doesn't show that its peak could be seen. A small v is a vacancy.", "lab_check": "This method missed its lab check, whose mark was a mean miss of 25%. On 36 shifts of a host's atom with one or two known bonds changed, r²SCAN's mean miss was 0.63 eV, or 56% of the measured shifts' mean size (59% in HSE06 and 52% in PBEsol). Of the 34 that were measured at 0.3 eV or more, it gave 33 the right sign and 1 almost no shift, but it gave the smaller shift of Si–H in silicon the wrong sign. All are lines of O, C, Si, Ge or As, so no metal's line was checked, and none was measured at a lone defect in a bulk crystal. They are of the same bond at a surface, at an interface or in a film, where its strain, screening and charge differ. Our shift was too large in 13 of the 14 where our defect was charged (mostly O–H), and too small in 15 of the 22 where it was neutral. On 6 shifts between two forms of a guest, mostly in heavily doped or implanted samples, r²SCAN's mean miss was 2.55 eV (89%), with every sign right. Most of that miss is from two shifts in SiO₂ between forms of opposite charge, which it made about 2.5 times too large.", "known_error": "In our tests in r²SCAN, a cell about twice as large moved 35 shifts at 16 charged defects by a mean 0.02 eV (1.5% of their mean size) and at most 0.08, and 12 shifts at 6 neutral ones by a mean 0.04 eV (6%) and at most 0.15, at a deep defect in silicon. A cutoff of 600 eV with harder PAW files for the light elements moved 20 shifts by a mean 0.01 eV (0.7%). Like atoms' core levels in the perfect cells differ by up to 0.04 eV, and mostly by under 0.01, so a shift of under 0.1 eV means little. Searching 61 defects again, with three times the random moves, found a lower state at 7 of their 183 stable charges (4%).", "notes": ["Be's own line isn't given, as this defect is the reference for Be's other forms in this crystal.", "In our tests on a few gas molecules, the frozen core of this PAW file for Al put two Al 2p shifts a mean 0.15 eV (12%) off all-electron ΔSCF's in PySCF."], "lines": [{"line": "N 1s", "atom": "N2", "which": "the N whose bonds the defect changes most, or one of several such, which is on or near a site of its own, 1.8 Å from the nearest part of the defect", "neighbours_in_r²SCAN": "1 Be at 1.83 Å and 3 Al at 1.86 Å", "Bader_charge_in_r²SCAN_e": -2.4, "against": "the line of N in the perfect crystal", "shift_eV": {"r²SCAN": -1.01, "HSE06": -1.01, "PBEsol": -0.95}, "agreement_between_methods": "The three methods agree on the sign. They span 0.06 eV, or 6% of their mean size.", "parts_in_r²SCAN_eV": {"initial_state": -0.98, "screening": -0.03}, "alignment_and_images_included_in_r²SCAN_eV": -0.46, "reference_sites_in_r²SCAN": [{"neighbours": "4 Al at 1.89 to 1.90 Å", "Bader_charge_e": -2.4}]}, {"line": "Al 2p", "atom": "Al8", "which": "of the Al at and around the defect, the one with the largest initial-state shift, which is on or near a site of its own, 3.0 Å from the nearest part of the defect", "neighbours_in_r²SCAN": "4 N at 1.86 to 1.93 Å", "Bader_charge_in_r²SCAN_e": 2.4, "against": "the line of Al in the perfect crystal", "shift_eV": {"r²SCAN": -0.59, "HSE06": -0.59, "PBEsol": -0.57}, "agreement_between_methods": "The three methods agree on the sign. They span 0.02 eV, or 3% of their mean size.", "parts_in_r²SCAN_eV": {"initial_state": -0.58, "screening": -0.01}, "alignment_and_images_included_in_r²SCAN_eV": -0.45, "reference_sites_in_r²SCAN": [{"neighbours": "4 N at 1.89 to 1.90 Å", "Bader_charge_e": 2.4}]}], "structure_in_r²SCAN": {"shape": "One Be lies on a 4-fold site of Al, with 4 N at 1.83 to 1.84 Å.", "largest_force_eV_per_Å": 0.03, "triplet_above_the_closed_shell_at_this_structure_and_k_point_eV": 5.6, "nearest_and_most_shifted_atoms": {"columns": "atom, x, y and z (Å from the defect's middle), Bader charge (e), and initial-state shift (eV; Al 2p and N 1s) from its own site in the perfect crystal, or for one of the defect's own atoms from its reference", "rows": ["Be1 0.000 0.000 0.000 +1.70 –", "N2 0.001 0.000 1.830 -2.40 -0.98", "N3 0.001 1.740 -0.593 -2.39 -0.94", "N4 -1.508 -0.870 -0.593 -2.39 -0.94", "N5 1.509 -0.870 -0.593 -2.39 -0.94", "Al6 0.001 1.765 2.420 +2.40 -0.58", "Al7 -1.528 -0.882 2.420 +2.40 -0.58", "Al8 1.529 -0.883 2.420 +2.40 -0.58", "Al9 -1.529 -0.882 -2.470 +2.39 -0.58", "Al10 1.530 -0.882 -2.470 +2.39 -0.58", "Al11 0.001 1.765 -2.471 +2.39 -0.58", "Al12 -1.528 2.652 -0.033 +2.40 -0.58", "Al13 1.529 2.652 -0.033 +2.40 -0.58", "Al14 -1.533 -2.650 -0.032 +2.40 -0.58", "Al15 1.534 -2.650 -0.032 +2.40 -0.58", "Al16 -3.064 -0.002 -0.033 +2.40 -0.57", "N17 0.001 -0.001 -3.129 -2.40 -0.62"]}, "primitive_cell_Å": ["3.1071 0.0000 0.0000", "-1.5536 2.6908 0.0000", "0.0000 0.0000 4.9789"], "supercell_matrix": [[-4, 0, 0], [1, -2, 2], [2, 5, 0]], "nearest_image_Å": 12.4}, "run_times": ["r²SCAN relaxation in VASP, with core levels and a triplet's single point (160 atoms): 482 s on 16 vCPUs (Intel Xeon).", "r²SCAN relaxation of the perfect cell in VASP, with core levels (160 atoms): 205 s on 16 vCPUs (AMD EPYC).", "r²SCAN single point in VASP, and its Bader charges in critic2, 2 runs (160 atoms): 245 to 406 s each on 16 vCPUs (AMD EPYC).", "r²SCAN single points without a core hole and with each, in VASP, from a semilocal warm-up, 3 runs (160 atoms): 252 to 623 s each on 16 vCPUs (AMD EPYC).", "HSE06 single point without a core hole, in VASP, from a semilocal warm-up, 2 runs (160 atoms): 310 to 627 s each on 16 vCPUs (Intel Xeon).", "HSE06 single point with a core hole, in VASP, from a semilocal warm-up, 4 runs (160 atoms): 383 to 752 s each on 16 vCPUs (AMD EPYC).", "PBEsol single points without a core hole and with each, in VASP, from a semilocal warm-up, 3 runs (160 atoms): 89 to 265 s each on 16 vCPUs (Intel Xeon).", "PBEsol single point without a core hole, in VASP, from a semilocal warm-up (160 atoms): 59 s on 16 vCPUs (Intel Xeon)."]}